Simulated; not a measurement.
{"formula": "KH2PO4", "space_group": "P-1", "property": "phonon spectrum", "method": {"name": "harmonic phonons by finite displacements in r²SCAN", "program": "Our DFT code for the forces and phonopy 4.13 for the interpolation, with our own scripts for the force constants and sums", "known_error": "In our tests of r²SCAN, 11 of 136 crystals with a measured structure had an imaginary mode, and in 7 crystals whose lowest mode was at 20i to 73i cm⁻¹, VASP's lay within 9 cm⁻¹ of it."}, "notes": ["The force constants are from frozen waves at 8 distinct wavevectors, on a superlattice that is at least 14 Å across.", "The LO–TO splitting is from Born charges and ε∞ found by perturbation theory in our DFT code with r²SCAN.", "The optical frequencies at Γ are without the shift of the longitudinal modes.", "The zone's boundary is listed only where a wave doubles the cell.", "The dispersion's lines are in the reciprocal axes of the conventional cell, and run from Γ up to the wave that doubles the primitive cell. A point with * is interpolated, which is least sure for the lowest branches, and can make a real mode imaginary. At ζ = 0 the longitudinal modes have their shift for that direction. Only the lowest and the highest modes are listed, and … stands for the rest.", "A negative frequency is an imaginary one.", "Wavevectors q are in the reciprocal axes of the conventional cell.", "The remaining notes are on the crystal's structure and ground state.", "The gap in r²SCAN is typically 20 to 30% too narrow, by our tests."], "caution": "Some of these results are doubtful; see the notes after them.", "values": {"has_imaginary_modes": true, "most_imaginary_frequency_cm-1": -518, "most_imaginary_at": "Γ", "highest_frequency_cm-1": 3019, "optical_frequencies_at_gamma_cm-1": [-518, -359, 55, 65, 68, 69, 75, 78, 80, 81, 101, 107, 112, 114, 125, 131, 137, 137, 138, 140, 141, 147, 148, 155, 157, 173, 173, 177, 185, 234, 245, 254, 282, 304, 312, 355, 357, 362, 396, 413, 418, 440, 464, 494, 500, 515, 517, 531, 535, 542, 564, 600, 638, 657, 661, 873, 876, 892, 909, 919, 929, 931, 952, 979, 983, 1002, 1023, 1044, 1052, 1063, 1099, 1102, 1121, 1139, 1151, 1172, 1177, 1179, 1205, 1266, 1287, 1289, 1297, 1339, 1354, 1460, 1464, 2390, 2477, 2621, 2642, 2950, 2965], "highest_longitudinal_frequency_at_gamma_cm-1": 3019, "frequencies_at_zone_boundary_cm-1": {"q = (1/2, 0, 0)": [-491, -344, 46, 49, 50, 54, 67, 71, 79, 82, 87, 94, 99, 100, 103, 108, 112, 122, 130, 132, 140, 141, 144, 149, 152, 155, 158, 166, 177, 179, 184, 195, 230, 232, 252, 277, 309, 317, 352, 357, 366, 380, 413, 417, 452, 459, 496, 501, 514, 520, 530, 534, 545, 558, 617, 632, 659, 660, 873, 877, 894, 910, 917, 927, 939, 948, 982, 997, 1016, 1018, 1051, 1053, 1069, 1092, 1100, 1127, 1140, 1152, 1177, 1180, 1195, 1219, 1256, 1283, 1296, 1303, 1336, 1355, 1462, 1466, 2390, 2478, 2639, 2656, 2958, 2962], "q = (1/2, 0, 1/2)": [-483, -402, 47, 59, 61, 70, 70, 81, 83, 89, 91, 99, 101, 106, 108, 115, 115, 122, 124, 130, 132, 135, 139, 142, 147, 149, 149, 159, 171, 175, 196, 203, 210, 217, 241, 282, 315, 316, 351, 359, 374, 378, 410, 440, 441, 465, 498, 509, 517, 523, 532, 536, 544, 555, 612, 650, 658, 662, 878, 879, 893, 906, 924, 929, 932, 961, 982, 1001, 1005, 1025, 1048, 1052, 1071, 1095, 1102, 1126, 1138, 1153, 1157, 1181, 1193, 1220, 1260, 1288, 1293, 1297, 1341, 1353, 1462, 1464, 2390, 2506, 2614, 2684, 2961, 2974], "q = (1/2, 1/2, 0)": [-479, -148, 50, 52, 65, 68, 76, 80, 81, 83, 87, 90, 93, 100, 101, 115, 118, 120, 125, 132, 133, 139, 144, 150, 150, 152, 155, 158, 161, 175, 196, 228, 232, 266, 269, 293, 316, 344, 354, 362, 365, 381, 397, 439, 440, 470, 497, 498, 515, 518, 523, 533, 551, 568, 628, 655, 657, 661, 868, 882, 904, 905, 923, 925, 929, 944, 984, 996, 1018, 1024, 1050, 1052, 1063, 1092, 1100, 1131, 1147, 1155, 1156, 1182, 1186, 1254, 1264, 1288, 1290, 1302, 1342, 1356, 1461, 1468, 2390, 2486, 2631, 2652, 2951, 2961], "q = (0, 0, 1/2)": [-446, -334, 39, 49, 52, 54, 68, 68, 76, 81, 87, 90, 98, 106, 110, 112, 119, 124, 129, 130, 131, 132, 136, 141, 145, 152, 153, 154, 173, 178, 193, 197, 208, 233, 254, 276, 326, 331, 353, 362, 381, 393, 411, 418, 448, 470, 496, 511, 518, 519, 524, 531, 552, 552, 626, 655, 659, 666, 876, 879, 893, 907, 925, 929, 941, 950, 984, 985, 1018, 1024, 1044, 1051, 1066, 1084, 1112, 1124, 1137, 1151, 1172, 1174, 1193, 1206, 1261, 1286, 1293, 1305, 1343, 1356, 1463, 1464, 2391, 2516, 2659, 2663, 2950, 3012], "q = (0, 1/2, 1/2)": [-429, -278, 56, 58, 61, 67, 70, 77, 78, 79, 86, 87, 104, 108, 114, 118, 119, 122, 126, 129, 130, 137, 137, 141, 144, 149, 155, 155, 172, 173, 184, 201, 207, 242, 250, 298, 314, 322, 357, 362, 383, 389, 403, 419, 439, 471, 498, 502, 518, 519, 535, 537, 543, 563, 627, 647, 657, 658, 878, 879, 893, 911, 919, 927, 932, 972, 981, 986, 1022, 1024, 1043, 1050, 1065, 1103, 1105, 1129, 1143, 1152, 1162, 1188, 1197, 1229, 1259, 1295, 1298, 1300, 1342, 1362, 1462, 1466, 2391, 2500, 2632, 2680, 2954, 2984], "q = (1/2, 1/2, 1/2)": [-409, -382, 54, 57, 62, 67, 73, 79, 79, 87, 91, 94, 101, 101, 114, 115, 119, 120, 128, 129, 134, 134, 138, 143, 149, 152, 158, 158, 159, 169, 202, 209, 212, 217, 258, 267, 315, 318, 353, 358, 376, 389, 403, 415, 461, 468, 498, 501, 514, 527, 530, 543, 550, 556, 626, 629, 658, 659, 874, 882, 894, 910, 919, 926, 934, 963, 983, 999, 1008, 1027, 1052, 1053, 1064, 1090, 1104, 1133, 1136, 1154, 1164, 1170, 1197, 1239, 1274, 1286, 1294, 1298, 1338, 1358, 1462, 1464, 2390, 2493, 2614, 2682, 2954, 2971], "q = (0, 1/2, 0)": [-244, -161, 38, 46, 50, 52, 61, 76, 82, 87, 90, 95, 100, 109, 109, 110, 113, 126, 131, 131, 133, 140, 143, 145, 148, 151, 156, 158, 164, 176, 187, 220, 232, 264, 284, 291, 307, 328, 358, 363, 367, 389, 414, 414, 466, 468, 495, 502, 516, 524, 527, 528, 558, 564, 637, 658, 658, 682, 875, 876, 899, 908, 921, 927, 942, 960, 982, 984, 1006, 1025, 1045, 1051, 1063, 1094, 1108, 1139, 1144, 1154, 1171, 1174, 1222, 1231, 1278, 1294, 1301, 1302, 1339, 1359, 1461, 1466, 2390, 2501, 2642, 2648, 2948, 2962]}, "dispersion_cm-1": {"(ζ, 0, 0)": {"ζ = 0": [-495, -300, 0, 0, 0, 55, 65, 68, 70, 75, 78, 80, 82, 103, 107, 113, 114, "…", 2481, 2642, 2656, 2950, 2973], "ζ = 1/4*": [-493, -322, 26, 28, 47, 58, 61, 72, 74, 78, 81, 88, 93, 95, 106, "…", 2480, 2641, 2656, 2952, 2969], "ζ = 1/2": [-491, -344, 46, 49, 50, 54, 67, 71, 79, 82, 87, 94, 99, 100, 103, "…", 2478, 2639, 2656, 2958, 2962]}, "(0, ζ, 0)": {"ζ = 0": [-360, -74, 0, 0, 0, 55, 65, 68, 71, 78, 78, 80, 82, 102, 107, 114, 116, "…", 2504, 2642, 2648, 2950, 2965], "ζ = 1/4*": [-316, -107, 24, 26, 46, 57, 63, 70, 74, 79, 84, 86, 92, 104, 107, "…", 2502, 2642, 2648, 2949, 2964], "ζ = 1/2": [-244, -161, 38, 46, 50, 52, 61, 76, 82, 87, 90, 95, 100, 109, 109, "…", 2501, 2642, 2648, 2948, 2963]}, "(0, 0, ζ)": {"ζ = 0": [-517, -198, 0, 0, 0, 55, 65, 68, 69, 75, 78, 80, 82, 101, 107, 112, 114, "…", 2527, 2642, 2666, 2950, 3012], "ζ = 1/4*": [-492, -252, 24, 27, 55, 60, 63, 67, 72, 77, 79, 84, 90, 101, 107, "…", 2521, 2650, 2665, 2950, 3012], "ζ = 1/2": [-446, -334, 39, 49, 52, 54, 68, 68, 75, 81, 87, 90, 98, 106, 110, "…", 2516, 2659, 2663, 2950, 3012]}}, "density_of_states": {"bin_width_cm-1": 200, "percent_of_modes": [30, 11, 12, 4, 10, 13, 7, 2, 0, 0, 0, 1, 1, 2, 2, 0], "percent_imaginary": 2.1}, "mean_frequency_cm-1": null, "zero_point_energy_meV_per_atom": null, "vibrational_entropy_J_per_K_mol_atoms": null, "isochoric_heat_capacity_J_per_K_mol_atoms": null}, "structure": {"cell": {"a": 7.127, "b": 7.342, "c": 7.441, "alpha": 88.03, "beta": 86.87, "gamma": 87.86}, "sites": [["K", "2i", 0.0704, 0.3204, 0.6922], ["K", "2i", 0.3576, 0.252, 0.2044], ["H", "1a", 0, 0, 0], ["H", "1h", 0.5, 0.5, 0.5], ["H", "2i", 0.2715, 0.6287, 0.0058], ["H", "2i", 0.2812, 0.9161, 0.5165], ["H", "2i", 0.3535, 0.066, 0.7987], ["P", "2i", 0.1153, 0.7762, 0.7939], ["P", "2i", 0.4263, 0.7464, 0.3036], ["O", "2i", 0.0072, 0.6909, 0.6539], ["O", "2i", 0.0108, 0.1545, 0.0449], ["O", "2i", 0.239, 0.9311, 0.7147], ["O", "2i", 0.2529, 0.6201, 0.8735], ["O", "2i", 0.3052, 0.6192, 0.2126], ["O", "2i", 0.3111, 0.9159, 0.3796], ["O", "2i", 0.4324, 0.1684, 0.8433], ["O", "2i", 0.4635, 0.3455, 0.5441]], "relaxed_in": "r²SCAN", "starting_structure": "a calculated one from the Materials Project"}, "ground_state": {"method": "r²SCAN", "program": "our DFT code", "energy_above_hull_meV_per_atom": 7, "magnetic_order": "none"}, "notes_on_the_results": {"notes": ["There are imaginary modes at 8 of the 8 wavevectors that were calculated. The lowest calculated mode is 518i cm⁻¹ at Γ. It has 62% of its kinetic energy on H, 20% on O and 18% on P. H moves furthest. So the crystal would distort at 0 K, unless zero-point motion prevents it. Heat can make such a structure stable, which harmonic phonons can't show.", "The sums over the modes don't count as values, since they need every mode to be real. With every imaginary mode, which is 2.1% of all, taken as a real one of the same size, the sums over the zone give a mean frequency of 705 cm⁻¹, a zero-point energy of 131.1 meV per atom, and at 298 K an entropy of 16.7 and a heat capacity of 13.8 J/(K·mol of atoms). The lowest gap in the spectrum runs from 480 to 494 cm⁻¹.", "The remaining notes are on the crystal's structure and ground state.", "The crystal lies 7 meV per atom above another structure of this formula, a measured one (COD 1008175) in space group Fdd2."]}, "run_times": {"this_property": ["Our DFT code, r²SCAN single point, 452 runs: from 4 s (32 atoms, 32 k-points) to 49 s (64 atoms, 16 k-points) on 16 vCPUs, summing to 2.7 h.", "Our DFT code, r²SCAN DFPT permittivity and Born charges with their ground state (32 atoms, 36 k-points, further k-points of its own for the field's response): 25 s on 16 vCPUs (Intel Xeon).", "phonopy, phonon spectrum and thermal properties from given force constants (32 atoms): 18 s on 4 vCPUs (AMD EPYC).", "phonopy, phonon density of states from given force constants (32 atoms): 6 s on 4 vCPUs (AMD EPYC).", "phonopy, phonon dispersion from given force constants (32 atoms): 1 s on 4 vCPUs (AMD EPYC).", "Together these used 44 vCPU-hours."]}}